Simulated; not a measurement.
{"formula": "BeSnN2", "space_group": "Pna2_1", "property": "piezoelectric response", "method": {"name": "r²SCAN, from the Berry phases and stresses of strained cells, the Born charges and the vibrations at Γ, at 0 K", "program": "dft", "known_error": "In our tests of r²SCAN on three crystals like wurtzite, d₃₃ was 2 to 20% from the measured one, and a soft crystal's coefficients, or those whose electrons' and atoms' parts largely cancel, can be much further off."}, "notes": ["The coefficients are the independent ones of one domain, in Voigt's notation, with x along a and y in the plane of a and b. e is for a held strain, and d for a free crystal. Both change sign in the inverted crystal.", "The values leave out spin–orbit coupling.", "The remaining notes are on the crystal's structure and ground state.", "The gap in r²SCAN is typically 20 to 30% too narrow, by our tests."], "values": {"largest_longitudinal_e_C_per_m2": 0.93, "largest_longitudinal_d_pC_per_N": 3.6, "largest_shear_d_pC_per_N": 4.7, "size_of_hydrostatic_d_pC_per_N": 0.2, "largest_longitudinal_g_mV_m_per_N": 31.0, "largest_thickness_coupling_k2_percent": 2.2, "largest_shear_thickness_coupling_k2_percent": 2.5, "largest_clamped_film_e31f_C_per_m2": 0.72, "largest_harvesting_figure_GPa": 4.7, "e_C_per_m2": {"e15": 0.28, "e24": 0.19, "e31": 0.3, "e32": 0.5, "e33": -0.93}, "d_pC_per_N": {"d15": 3.1, "d24": 1.9, "d31": 1.3, "d32": 2.1, "d33": -3.6}, "elastic_constants_GPa": {"C11": 306, "C12": 107, "C13": 91.5, "C22": 313, "C23": 83.9, "C33": 345, "C44": 99.9, "C55": 88.4, "C66": 106}}, "structure": {"cell": {"a": 5.502, "b": 6.236, "c": 5.101}, "sites": [["Be", "4a", 0.0747, 0.1244, 0], ["Sn", "4a", 0.1036, 0.6223, 0.0032], ["N", "4a", 0.0527, 0.1014, 0.6532], ["N", "4a", 0.1032, 0.6472, 0.5959]], "relaxed_in": "r²SCAN", "starting_structure": "a guess, made by putting other elements into another crystal's structure, and relaxing or resizing it with learned potentials"}, "ground_state": {"method": "r²SCAN", "program": "dft", "energy_above_hull_meV_per_atom": 57, "magnetic_order": "none"}, "notes_on_the_results": {"notes": ["The longitudinal e is largest in size along c, at −0.93 C/m². Of that, +0.58 comes from the electrons with the atoms held, and −1.51 from the atoms' shifts, to which the vibration at 361 cm⁻¹ (55% N, 24% Be and 21% Sn, by kinetic energy) gives −1.05.", "A plate's most nearly longitudinal thickness vibration has a coupling k² of up to 2.2%, with the plate's normal along c. Along it, the static permittivity with the cell held is 12.4, and the stiffness against stretching is 345 GPa. A shear thickness vibration's k² is up to 2.5%, with the normal along (x, y, z) = (0.00, 0.58, 0.82). Its motion is along (x, y, z) = (0.00, 0.86, −0.51), with an e of 0.56 C/m² in size and a stiffness at zero field of 119 GPa. The static permittivity along that normal is 11.8.", "In a film that its substrate holds in the plane, the transverse coefficient e₃₁,f, which is the charge on its faces for a stretch in the plane, is up to 0.72 C/m² in size, with the film's normal along c. With that normal, e₃₁,f is +0.72 C/m² for a stretch along (x, y, z) = (0.00, 1.00, 0.00), against +0.54 for one across that. Of the +0.72, −0.51 comes from the electrons with the atoms held, and +1.23 from the atoms' shifts, to which the vibration at 361 cm⁻¹ (55% N, 24% Be and 21% Sn, by kinetic energy) gives +0.90. The harvesting figure e₃₁,f²/ε is up to 4.7 GPa, with the normal along c, where the film's relative permittivity is 12.7.", "In size, the largest longitudinal d is 3.6 pC/N, along c. The largest voltage coefficient g of a plate with electrodes on its faces, which is d over the free crystal's permittivity, both along its normal, is 31.0 mV m/N, along c. The largest shear coefficient of any cut is 4.7 pC/N in size, with the field along (x, y, z) = (0.00, 0.54, 0.84), and the shear in a plane that contains the field. The hydrostatic coefficient, which is the polarisation that an equal pressure on all sides gives, is 0.2 pC/N in size. For a field along the polar axis, in whichever sense gives the larger result, the least of the three principal strain coefficients is −2.1 pC/N."]}, "run_times": {"this_property": ["r²SCAN DFPT Γ-point phonons, permittivity and Born charges with their ground state (16 atoms, 96 k-points, further k-points of its own for the field's response): 50 s on 16 vCPUs (AMD EPYC).", "r²SCAN single point with Berry-phase polarisation (16 atoms, 252 k-points): 58 s on 4 vCPUs (AMD EPYC).", "r²SCAN single point with Berry-phase polarisation, 6 runs (16 atoms, 252 k-points): 23 to 28 s each on 16 vCPUs (AMD EPYC), summing to 2.6 min.", "Together these used 58 vCPU-minutes."]}}